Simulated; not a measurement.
{"formula": "ZrB2", "space_group": "P6/mmm", "property": "the elastic constants, and the bulk, shear and Young's moduli", "method": {"name": "small strains, starting from the crystal as relaxed in rev-vdW-DF2", "program": "VASP 6.6.1", "run_in": "rev-vdW-DF2", "as_run": ["VASP strained the relaxed crystal, in rev-vdW-DF2."], "in_general": "The cell is strained slightly along each independent direction, its atoms are relaxed, and the elastic constants are read from the stresses, in the ground state's own method and magnetic order. The moduli are Hill's means for a dense polycrystal at 0 K. They say how a perfect crystal gives at first, and nothing of when it yields or breaks. Our DFT code, VASP or ABINIT gives the forces and stresses, and our own scripts fit the constants to them. Outside our DFT code they also relax the atoms, and they correct VASP's stress for its cutoff."}, "notes": ["VASP strained the relaxed crystal, in rev-vdW-DF2."], "values": {"bulk_modulus_in_GPa": 243, "shear_modulus_in_GPa": 232, "Young's_modulus_in_GPa": 528}, "structure": {"cell": {"a": 3.164, "c": 3.538}, "sites": [["Zr", "1a", 0, 0, 0], ["B", "2d", "1/3", "2/3", 0.5]], "relaxed_in": "rev-vdW-DF2", "starting_structure": "a measured one from the Crystallography Open Database"}, "notes_on_the_results": {"notes": ["Elastic constants in GPa (atoms relaxed under strains of about 2%, x along a and y in the plane of a and b): C₁₁ = 564, C₁₂ = 58.9, C₁₃ = 127, C₃₃ = 436, C₄₄ = 255.", "A polycrystal, by Hill's mean: bulk modulus 243 GPa, shear modulus 232 GPa, Young's modulus 528 GPa, Poisson's ratio 0.14."]}, "run_times": {"this_calculation": ["The learned potential PET-OMat, finite-difference Hessian to precondition DFT's relaxation, 4 runs (3 atoms): 1 to 12 s each on 4 vCPUs (AMD EPYC), summing to 24 s.", "VASP, rev-vdW-DF2 relaxation in a fixed cell for the elastic constants, 4 runs (3 atoms, 11,109 k-points): from 47 s (1 step) to 5.2 min (2 steps) on 16 vCPUs (AMD EPYC), summing to 12 min.", "Together these used 3.1 vCPU-hours."]}}